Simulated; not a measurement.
{"formula": "MgNi2O3", "space_group": "Immm", "property": "relaxed structure and formation energy", "method": {"name": "r²SCAN+U (U = 2.4 eV on Ni)", "program": "dft", "known_error": "On oxides and halides with a U in our tests, it missed measured formation enthalpies by 0.03 eV per atom and volumes by 1% on average. Its competing phases and elements may have used one too. Put on one zero, their energies agreed within 0.13 meV per atom in nine of ten, but about one magnetic run in fifty ended in another state."}, "notes": ["A learned potential took the relaxation's first steps, and DFT finished it. No distortion of lower symmetry was looked for, except any that an order of spins or orbitals brings, so the crystal may be unstable against one.", "The hull is built from a list of measured and predicted phases of these elements, in the same method. Most of those were relaxed by a learned potential and then loosely by DFT, which in a few left the potential's cell as it was.", "The energies of the metals with a U, and of O₂, F₂ and Cl₂, each have a shift that is fitted to measured formation enthalpies.", "A label such as O1 counts that element's sites, in the structure's order.", "The formation energy is relative to hcp Mg, Ni's fitted energy and O₂'s fitted energy.", "Our list of phases has no other structure of this formula, so none was compared.", "Its gap is called direct or indirect in the zone of the magnetic cell, which is twice as large as the crystal's primitive cell and folds its bands.", "In our tests on oxides of divalent Mn or Ni, the gap in r²SCAN with a U was mostly too narrow, by up to 1.8 eV.", "r²SCAN+U can choose the wrong magnetic order, or give one to a crystal that really has none."], "structure": {"cell": {"a": 2.97, "b": 4.188, "c": 8.854}, "sites": [["Mg", "2a", 0, 0, 0], ["Ni", "4i", 0, 0, 0.3326], ["O", "2d", 0.5, 0, 0.5], ["O", "4j", 0.5, 0, 0.166]], "relaxed_in": "r²SCAN+U (U = 2.4 eV on Ni)", "before_relaxation": {"source": "a calculated one from the Open Quantum Materials Database", "space_group": "Immm", "cell": {"a": 2.96, "b": 4.182, "c": 8.841}, "sites": [["Mg", "2a", 0, 0, 0], ["Ni", "4i", 0, 0, 0.3321], ["O", "2d", 0.5, 0, 0.5], ["O", "4j", 0.5, 0, 0.1664]]}}, "values": {"formation_energy_eV_per_atom": -1.848, "energy_above_hull_meV_per_atom": 3, "band_gap_eV": 3.72, "gap_is_direct": false, "least_direct_gap_eV": 3.81, "density_g_per_cm3": 5.72, "volume_Å3_per_atom": 9.18, "magnetic_order": "antiferromagnetic", "kind_of_order_is_decided_in_this_method": true, "net_moment_μB_per_formula_unit": 0.0, "dimensions_of_bonding": 3, "is_polar": false, "nearest_neighbours_Å": {"Mg–O": 2.09, "Ni–O": 2.09}, "neighbours": {"Mg": "6 O at 2.09 Å [MgO₆ octahedron]", "Ni": "6 O (4 at 2.09 and 2 at 2.10 Å) [NiO₆ octahedron]", "O1": "2 Mg at 2.09 Å and 4 Ni at 2.10 Å", "O2": "2 Mg at 2.09 Å and 4 Ni at 2.09 Å"}, "shortest_distances_of_other_pairs_Å": {"Mg–Ni": 2.94, "Ni–Ni": 2.95, "Mg–Mg": 2.97}, "lowest_mixture_of_other_formulas": [{"formula": "MgNi3O4", "space_group": "Pm-3m", "share_of_atoms": 0.833, "formation_energy_eV_per_atom": -1.7, "structure_is_from": "our own calculations"}, {"formula": "Mg3NiO4", "space_group": "Pm-3m", "share_of_atoms": 0.167, "formation_energy_eV_per_atom": -2.607, "structure_is_from": "the Materials Project"}], "energy_above_that_mixture_meV_per_atom": 3}, "notes_on_the_results": {"notes": ["Through its 6 O, Mg shares edges with 2 Mg and 10 Ni, and corners with 2 Mg (Mg–O–Mg 180°) and 4 Ni. Through its 6 O, Ni shares edges with 5 Mg and 7 Ni, and corners with 2 Mg and 4 Ni (Ni–O–Ni 179 to 180°).", "The relaxed crystal is itself among the listed phases, one from OQMD.", "Occupations of the d shells' natural orbitals, out of 1 for each spin, with U = 2.4 eV on Ni: Ni, majority 1.00 × 4, 0.99 and minority 1.00 × 3, 0.16 × 2."]}, "run_times": {"relaxation_and_ground_state": ["The learned potential PET-OMat, first guess at the structure, which DFT may not use (6 atoms): 7 s on 4 vCPUs (Intel Xeon).", "r²SCAN+U single point, 14 runs: from 5 s (6 atoms, 120 k-points, light settings) to 14 s (6 atoms, 648 k-points, spin-polarised) on 4 vCPUs (AMD EPYC), summing to 1.9 min.", "r²SCAN+U single point (12 atoms, 400 k-points, spin-polarised): 7 s on 16 vCPUs (AMD EPYC).", "r²SCAN+U relaxation (6 atoms, 160 k-points, spin-polarised, 5 steps): 11 s on 4 vCPUs (AMD EPYC).", "r²SCAN+U relaxation (12 atoms, 120 k-points, spin-polarised, 5 steps): 12 s on 16 vCPUs (AMD EPYC).", "r²SCAN+U single point with band energies, 3 runs (12 atoms, 400 k-points, spin-polarised): from 13 s (bands at 41 k-points) to 16 s (bands at 169 k-points) on 16 vCPUs (AMD EPYC), summing to 44 s.", "Together these used 26 vCPU-minutes."]}}